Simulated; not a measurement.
{"formula": "BaAuAl2", "space_group": "R-3m", "property": "optical response and colour of a metal", "method": {"name": "r²SCAN", "program": "dft", "known_error": "In our tests on 21 metals, its reflectance near 633 nm missed the measured one by 4 percentage points in the median, but by 19 to 28 in copper, TiN and AuAl₂, and in an earlier test by 38 in VN."}, "notes": ["The spectrum is that of independent particles, without local fields or spin–orbit coupling. The free electrons' damping isn't calculated, but taken as 0.1 eV. The transitions between bands are smeared by 0.1 eV, and their lifetimes, which would smooth peaks and dips, are left out.", "A reflectance is a flat surface's at normal incidence, and the colour is that of its mirror reflection in daylight. They and ε are means over polarisations. The film is free-standing and has that mean ε, and the sunlight is AM1.5G. The sphere is far smaller than the wavelength, and a value for a range is a mean over photon energy. The dip is the lowest clear local minimum from 390 to 750 nm, and its place is only rough.", "r²SCAN puts the filled d bands of Au too high, so any transitions from them begin too low, in a true metal by some tenths of an eV. These are the figures of the magnetic order that is given, and can change much with that order. The plasma energy and colour can be far off if the moments are false.", "The lowest plasmon is taken as the first energy at which ε₁ rises through zero with an ε₂ under 2, or under 5 if that zero is sharp. The strongest peak of energy loss can lie far higher. Over 8 eV ε₁ often grazes zero, so the plasmon can be many eV wide, and another zero could have counted. Its energy hasn't been tested against measurement."], "caution": "The crystal's structure or ground state is in some doubt; see the notes after the results.", "values": {"unscreened_plasma_energy_of_free_electrons_eV": 4.28, "least_unscreened_plasma_energy_over_polarisations_eV": 2.78, "polarisation_of_plasmon_and_onset": "across c", "lowest_plasmon_eV": 10.75, "interband_onset_eV": null, "reflectance_percent": {"450 nm": 39, "550 nm": 35, "633 nm": 41, "650 nm": 41}, "permittivity_at_633_nm": {"ε1": -0.36, "ε2": 8.1}, "dip_in_reflectance": {"wavelength_nm": 530, "reflectance_percent": 34}, "interband_ε2": {"0.5 eV": 30, "0.75 eV": 26, "1 eV": 16, "1.25 eV": 13, "1.5 eV": 11, "2 eV": 7.6, "3 eV": 9.5, "5 eV": 6.1}, "plasmonic_quality_−ε1/ε2_at_633_nm": 0.04, "colour_CIELAB": {"L*": 67, "a*": 6, "b*": -2, "C*": 6}, "sunlight_absorbed_by_an_opaque_piece_percent": 51, "daylight_through_a_10_nm_film_percent": 49, "width_of_hyperbolic_range_eV": 0.0, "absorption_of_a_small_sphere_in_water_um2_per_um3": {"400 to 700 nm": 18, "700 to 1350 nm": 9.6}, "mean_interband_ε2_from_800_to_2500_nm": 19}, "structure": {"cell": {"a": 4.407, "c": 18.645}, "sites": [["Ba", "3a", 0, 0, 0], ["Au", "3b", 0, 0, 0.5], ["Al", "6c", 0, 0, 0.1988]], "relaxed_in": "r²SCAN", "starting_structure": "a calculated one from the Alexandria database"}, "ground_state": {"method": "r²SCAN", "program": "dft", "energy_above_hull_meV_per_atom": 53, "magnetic_order": "ferromagnetic"}, "notes_on_the_results": {"notes": ["The free electrons' plasma energy is 4.28 eV (4.9 across c and 2.8 along c). The plasmon is given for light polarised across c, where the crystal conducts best. That polarisation's ε₁ first rises through zero at 2.25 eV, but with an ε₂ of 8.6 that is too damped to count as a plasmon. The lowest zero that is sharp, or has little loss, is the plasmon at 10.75 eV.", "Up to 8 eV, the mean ε₂ of the transitions between bands has a local peak of 11 at 3.8 eV. For light polarised across c, the ε₂ of the transitions between bands is already over 1 at 0.3 eV, the lowest energy that is looked at, so no onset is given. A clear window, in which it stays under 1 just above the plasmon, is looked for only where the plasmon lies under 5 eV.", "At 633 nm, by axis, ε is −3.4 + 11i across c and 5.7 + 3.2i along c. Depending on the polarisation, it reflects 51% across c and 21% along c, a contrast of 30 points.", "The absorption of a small sphere of it in water has no strong, clear peak between 0.5 and 5 eV, but rises to 95 μm² per μm³ by 5 eV. The sphere's plasmon needs ε₁ near −3.5 and a small ε₂.", "From 1.14 eV to 2.25 eV, ε₁ is negative for one polarisation and positive for another, and that is the widest of several such stretches. But to count as hyperbolic it has to be larger in size than ε₂ in both, and no such range is 0.05 eV wide. Within that stretch it comes nearest at 1.47 eV, where ε is −7.5 + 14i across c and 2.8 + 5.4i along c.", "The remaining notes are on the crystal's structure and ground state.", "Another structure of this formula, one from Alexandria in space group Cmcm, lies 52 meV per atom below the crystal.", "DFT often gives a metal weak moments that the real one lacks, so this one's may not be real."]}, "run_times": {"this_property": ["r²SCAN single point with independent-particle optics (4 atoms, 2,646 k-points, 54 bands, k·p interpolation between the k-points, spin-polarised): 53 s on 16 vCPUs (Intel Xeon)."]}}